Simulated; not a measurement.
{"property": "adsorption energy", "adsorbate": "WF6", "adsorbate_name": "tungsten hexafluoride", "adsorbate_formula": "F6W", "surface": "bare Ta(110)", "series": ["Adsorption of compounds of W on bare Ta(110), changing the ligands", "Adsorption of the compounds MF6 on bare Ta(110), changing the central atom M", "Adsorption of WF6 on the close-packed faces of bare metals, changing the metal"], "definition": "The energy of the slab with one adsorbate, less those of the relaxed clean slab and the free adsorbate, so that a negative one means binding. It has no zero-point, thermal or spin–orbit term.", "method": "Plane-wave PAW DFT, with a dipole correction and Gaussian smearing of 0.2 eV, extrapolated to none. r²SCAN+rVV10 relaxed the slabs at a cutoff of 570 eV with a shifted 3×3 mesh. rev-vdW-DF2 and vdW-DF2 each relaxed the lowest structure and its references again, with no search of its own (so a looser form may be lower in it) and with the slab scaled to its own lattice, at 510 eV (570 for vdW-DF2). The free adsorbate is in a box, at Γ with 0.01 eV of smearing. The DFT code's cutoffs are the middle of a smooth edge, and its single points have its search for lower electronic states. The slab's runs have no spin, and that with the adsorbate was tested for a magnetic state.", "slab": "The slab was cut from the bulk crystal, with 4 atomic layers. The lowest 2 are held at the bulk's places. Its cell has 64 Ta, and one adsorbate on one side, which is 0.81 per nm².", "search": "The learned potential PET-MAD with D3 and another learned potential proposed poses from 240 starts and 48 further moves. DFT took a few steps in 14 trials, and went on to relax 7. The search was for the whole molecule, and didn't look for its reactions, whose products may lie much lower. One of DFT's starts was a structure from a separate study on the same slab. Whichever whole structure was lowest was relaxed further, with a tolerance of 0.005 eV/Å. Starts were put in contact, so a barrier may lie between the gas and a structure here.", "known_errors": "Against 16 measured energies of NH₃ and small organic molecules on Cu, Ag, Au and Pt, r²SCAN+rVV10 failed our check. It missed them by 0.22 eV on average (31% of their mean), always binding too strongly, and changes between like cases by 0.22 eV (42%). The other methods' errors in the energies were 11% in rev-vdW-DF2, 34% in vdW-DF2 and 55% in RPBE (4 cases). None of those adsorbates had F or W. Against the RPA on its own structures, on Cu, Ru, Mo and TiN, r²SCAN+rVV10 bound molecules more strongly by 0.42 eV on average (44%, in 38 cases), and atoms and radicals by 0.45 eV (12%, in 17). rev-vdW-DF2 did so by 21% and 13%. In 70 random cases, two searches that were at least as thorough as this one differed by over 0.05 eV in five (by up to 1.2 eV, or about 50%), and in a sixth only one of them found a minimum with the molecule whole. So a lower structure is missed in a few per cent or more. In 25 cases, 1.3 to 2 times the area moved the energy by 0.02 eV on average (1%), and 0.19 at most. On ten metallic faces two more held layers moved CO's and O's energies by 0.06 eV on average (2%), and by 0.13 at most.", "adsorption_energy_eV": {"r²SCAN+rVV10": -3.08, "rev-vdW-DF2": -2.35, "vdW-DF2": -2.24}, "lower_product_from_another_start": {"about": "So in r²SCAN+rVV10 the whole adsorbate is at best metastable. The barrier to this wasn't calculated and may be high, and other products may lie lower.", "binding": "It is split into F4W (bonded to the surface's Ta) and 2 × F (bonded to the surface's Ta). Within the adsorbate 2 W–F bonds opened.", "energy_from_the_same_zero_eV": {"r²SCAN+rVV10": -6.19, "rev-vdW-DF2": -5.14, "vdW-DF2": -4.88}}, "log10_of_the_desorption_rate_per_s": {"about": "Only an estimate, which takes the binding energy for the barrier. Its prefactor of 1e16 per second is assumed, and could be off by two or three powers of ten. Each 0.1 eV of error in the energy is about another, and r²SCAN+rVV10 mostly binds too strongly, so the true rate is probably higher, and may lie outside the range. A reaction may come first.", "150 °C": {"r²SCAN+rVV10": -21, "range_over_the_functionals": [-21, -11]}, "300 °C": {"r²SCAN+rVV10": -11, "range_over_the_functionals": [-11, -4]}}, "in_r²SCAN+rVV10": {"geometry": {"about": "A bond here is a distance within 0.4 Å of the sum of two covalent radii, or 0.3 Å with H.", "binding": "1 of its F is bonded to 1 Ta of the surface; 2 of its F are each bonded to 2 Ta of the surface.", "bonds_to_the_surface": {"adsorbate F (which had bonds to 1 W) to surface Ta": {"ang": [2.03, 2.14, 2.14, 2.34, 2.35], "bond_index_ICOBI": [0.43, 0.28, 0.28, 0.17, 0.17]}}, "height_of_its_lowest_F_over_the_outermost_Ta_ang": 1.63, "its_most_changed_bonds_free_and_adsorbed_ang": {"W–F": [[1.838, 2.159], [1.838, 2.153], [1.838, 2.114], [1.838, 1.882]]}, "largest_move_in_the_slab_but_for_H_ang": {"Ta": 0.26}, "shortest_distance_to_its_periodic_images_ang": 7.86}, "parts_of_the_energy_eV": {"straining_the_slab": 0.47, "straining_the_adsorbate": 4.78, "joining_the_two_in_those_shapes": -8.33}, "rVV10's_term_within_the_whole_eV": -0.5, "bader_charges_e": {"net_on_the_adsorbate's_atoms": -1.83, "at_its_closest_bonds_before_and_after": {"adsorbate F (which had bonds to 1 W)": [-0.58, -0.72], "surface Ta": [-0.13, 0.52]}}, "dipole_of_the_free_adsorbate_debye": 0.0, "work_function_clean_and_covered_eV": [4.98, 5.34], "d_band_centre_of_the_clean_site_from_the_fermi_level_eV": {"Ta": 1.24}, "other_relaxed_structures": [{"binding": "1 of its F is bonded to 1 Ta of the surface; 2 of its F are each bonded to 2 Ta of the surface.", "closest_bonds": ["adsorbate F (which had bonds to 1 W) to surface Ta, 2.08 Å", "adsorbate F (which had bonds to 1 W) to surface Ta, 2.23 Å"], "spin": "This one was calculated without spin, and is lower with a moment."}], "structure": {"about": "In Å, from the slab's nearest atom, with z along the outward normal.", "cell_ang": [[11.41, 0.0, 0.0], [-3.803, 10.757, 0.0], [0.0, 0.0, 28.0]], "adsorbate": ["W 1.58 -1.13 2.32", "F 2.12 -3.00 1.39", "F 1.99 0.47 3.14", "F -0.12 0.09 2.02", "F 3.53 -1.01 1.39", "F 0.22 -2.03 3.16", "F 2.78 -1.97 3.49"], "nearest_atoms_of_the_slab": ["Ta 0.00 0.00 0.00", "Ta 0.79 -2.66 -0.25", "Ta 2.78 0.14 -0.25", "Ta 3.86 -2.73 -0.17", "Ta 1.89 -5.45 -0.27", "Ta 5.77 0.03 -0.28", "Ta -2.93 0.06 -0.26", "Ta -1.03 2.74 -0.26", "Ta 6.66 -2.71 -0.25", "Ta 4.77 -5.38 -0.25"]}}, "as_the_other_functionals_relaxed_it": {"rev-vdW-DF2": {"lattice_longer_by_percent": 0.2, "bond_from_its_F_to_Ta_ang": 2.04}, "vdW-DF2": {"lattice_longer_by_percent": 2.7, "bond_from_its_F_to_Ta_ang": 2.07}}, "orbital_levels_from_the_vacuum_eV": {"about": "An empty level within 1.2 eV of the vacuum is left out.", "r²SCAN+rVV10": {"free_adsorbate": {"highest_filled": -11.17, "lowest_empty": -5.23}}}, "runs_below": "They are those on the slab with its adsorbate, and any that ran out of memory. The references' had like inputs, and are left out with their warnings. The first steps were stopped after six on purpose, which the DFT code can call a failure.", "run_times": ["relaxations with a learned potential, and not DFT (71 atoms): 29 s on one shared H100.", "search for poses with the learned potential PET-MAD-S 1.6.0 and D3 (71 atoms): 406 s on 16 vCPUs (Intel Xeon).", "run in the DFT code that needed more memory, 20 runs: 140 to 841 s each on 8 vCPUs (AMD EPYC, AMD EPYC 9755, Intel Xeon).", "r²SCAN+rVV10 first steps from several poses in the DFT code, 4 runs (71 atoms): 621 to 2,934 s each on 16 vCPUs (AMD EPYC).", "r²SCAN+rVV10 relaxation, 8 runs (71 atoms): 151 to 2,990 s each on 16 vCPUs (AMD EPYC, AMD EPYC 9755).", "run in the DFT code that needed more memory: 708 s on 16 vCPUs (Intel Xeon).", "r²SCAN+rVV10 single point (71 atoms): 2,262 s on 32 vCPUs (AMD EPYC 9755).", "r²SCAN+rVV10 single point, 2 runs (71 atoms): 544 to 971 s each on 16 vCPUs (AMD EPYC, AMD EPYC 9755).", "rev-vdW-DF2 relaxation, 2 runs (71 atoms): 287 to 632 s each on 16 vCPUs (AMD EPYC 9755, Intel Xeon).", "rev-vdW-DF2 single point, 2 runs (71 atoms): 91 to 226 s each on 16 vCPUs (AMD EPYC, AMD EPYC 9755).", "vdW-DF2 relaxation, 2 runs (71 atoms): 351 to 1,059 s each on 16 vCPUs (AMD EPYC, AMD EPYC 9755).", "vdW-DF2 single point, 2 runs (71 atoms): 142 to 320 s each on 16 vCPUs (AMD EPYC, AMD EPYC 9755)."]}